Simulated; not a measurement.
{"formula": "GaRhSe3", "space_group": "P2_1/m", "property": "effective masses", "method": {"name": "r²SCAN+rVV10 without spin–orbit coupling or phonons, as the bare bands' conductivity masses, averaged over each edge's carriers at 300 K", "program": "The DFT code and BoltzTraP2 26.3.1", "known_error": "We have no test on the edges of a gap that may lie between d levels, whose masses depend strongly on the functional."}, "notes": ["The layers lie in the ab plane.", "A carrier's mass is the harmonic mean over directions.", "The distance to the next band is the least at one k-point, among the states within 0.1 eV of the edge.", "Coordinates of k are in the reciprocal axes of the conventional cell."], "caution": "Some of these results are doubtful; see the notes after them.", "values": {"electron_mass_mₑ": 0.79, "electron_masses_by_direction_mₑ": {"at 25° from [101]": 0.58, "along [10−1]": 0.94, "along b": 1.0}, "electron_mass_within_layers_mₑ": 0.81, "electron_density_of_states_mass_mₑ": 1.7, "effective_density_of_conduction_states_at_300_K_per_cm3": 5.4e+19, "conduction_bottom_at": "near k = (0.5, 0, −0.25)", "distance_to_the_next_conduction_band_eV": 0.4, "hole_mass_mₑ": 1.2, "hole_masses_by_direction_mₑ": {"at 2° from [101]": 0.7, "along b": 1.2, "at 25° from a": 3.3}, "hole_mass_within_layers_mₑ": 1.5, "hole_density_of_states_mass_mₑ": 3.1, "effective_density_of_valence_states_at_300_K_per_cm3": 1.4e+20, "valence_top_at": "near k = (0.15, 0.14, −0.23)", "distance_to_the_next_valence_band_eV": 0.03}, "structure": {"cell": {"a": 6.33, "b": 3.747, "c": 9.655, "beta": 97.51}, "sites": [["Ga", "2e", 0.0243, 0.25, 0.2504], ["Rh", "2e", 0.4522, 0.25, 0.8309], ["Se", "2e", 0.1442, 0.25, 0.647], ["Se", "2e", 0.398, 0.25, 0.2977], ["Se", "2e", 0.7198, 0.25, 0.052]], "relaxed_in": "r²SCAN+rVV10", "starting_structure": "a calculated one from the Alexandria database"}, "ground_state": {"method": "r²SCAN+rVV10", "program": "dft", "energy_above_hull_meV_per_atom": 68, "magnetic_order": "none"}, "notes_on_the_results": {"notes": ["HSE06 puts the valence top at Γ, so the holes' masses may differ from these.", "With spin–orbit coupling the valence top is at Γ, so the holes' masses may differ from these.", "The remaining notes are on the crystal's structure and ground state.", "Another structure of this formula, one from Alexandria in space group Pnma, lies 58 meV per atom below the crystal.", "At its size, the gap in r²SCAN+rVV10 is typically 20 to 40% too narrow, by our tests, and can be under half the real one."]}, "run_times": {"this_property": ["r²SCAN+rVV10 single point with band energies, 5 runs (10 atoms, 100 k-points): from 7 s (bands at 72 k-points) to 20 s (bands at 320 k-points) on 16 vCPUs (AMD EPYC), summing to 66 s.", "r²SCAN+rVV10 single point with band energies (10 atoms, 100 k-points, bands at 2 k-points): 11 s on 4 vCPUs (AMD EPYC).", "BoltzTraP2, band interpolation and Boltzmann transport (10 atoms, 6 bands, 566 irreducible k-points): 9 s on 4 vCPUs (Intel Xeon).", "Together these used 19 vCPU-minutes."]}}